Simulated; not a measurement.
{"formula": "SnGeSiO6", "space_group": "P312", "property": "electric field gradients and quadrupole couplings", "method": {"name": "r²SCAN", "program": "dft", "known_error": "In our tests on 74 crystals, 83 quadrupole couplings of various elements lay typically 10% from the measured ones, and within 25% four times in five, though small ones can be far off."}, "notes": ["The gradients are for atoms at rest. Vzz is the tensor's principal value of largest size. A coupling is the size of eQVzz/h, for the isotope's tabulated quadrupole moment Q (Stone, IAEA, INDC(NDS)-0833, 2021).", "Spin–orbit coupling is left out, which can move the gradients at and beside Sn. In our tests it moved some heavy elements' by next to nothing, and Bi's in Bi₂Se₃ by over half.", "The remaining notes are on the crystal's structure and ground state.", "The gap in r²SCAN is typically 20 to 30% too narrow, by our tests."], "structure": {"cell": {"a": 4.762, "c": 4.398}, "sites": [["Sn", "1a", 0, 0, 0], ["Ge", "1d", "1/3", "2/3", 0.5], ["Si", "1f", "2/3", "1/3", 0.5], ["O", "6l", 0.3647, 0.0139, 0.7259]], "relaxed_in": "r²SCAN", "starting_structure": "a calculated one from the Alexandria database"}, "values": {"sites": {"Sn": {"Vzz_1e21_V_per_m2": -3.2, "asymmetry": 0.0}, "Ge": {"Vzz_1e21_V_per_m2": 2.1, "asymmetry": 0.0, "isotope": "73Ge", "quadrupole_coupling_size_MHz": 9.97, "highest_NQR_line_MHz": 1.66}, "Si": {"Vzz_1e21_V_per_m2": 0.42, "asymmetry": 0.0}, "O": {"Vzz_1e21_V_per_m2": -11.2, "asymmetry": 0.36, "Vzz_axis": "at 81° to its shortest bond (to Si)", "isotope": "17O", "quadrupole_coupling_size_MHz": 6.9, "highest_NQR_line_MHz": 2.02}}}, "ground_state": {"method": "r²SCAN", "program": "dft", "energy_above_hull_meV_per_atom": 63, "magnetic_order": "none"}, "notes_on_the_results": {"notes": ["By Löwdin's projections, O's p orbital along the axis of Vzz holds 1.87 electrons, and the two across it 1.61 each on average. These counts move charge from anions to cations, so they compare only between sites with like neighbours, and to about 0.03 electron. In our tests such counts followed large changes of a gradient, but not always those of about 10%."]}, "run_times": {"this_property": ["r²SCAN single point with electric field gradients (9 atoms, 576 k-points): 12 s on 4 vCPUs (AMD EPYC).", "r²SCAN single point (9 atoms, 576 k-points): 14 s on 4 vCPUs (AMD EPYC).", "Together these used 1.7 vCPU-minutes."]}}